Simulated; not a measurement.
{"formula": "YCu5Zn7", "space_group": "Imm2", "property": "Bader charges", "method": {"name": "r²SCAN, with Bader's analysis of the density", "program": "our DFT code", "known_error": "In our tests on over 100 crystals, our DFT code's and VASP's mean charges of an element differed by 0.01 e in the median, and by about 0.3 e at most, in perchlorates, where our DFT code's match a calculation with all the electrons."}, "notes": ["Sites are numbered by element in the order of the structure's list, and are given only where an element's atoms differ by 0.05 e or more.", "A Bader charge is not an oxidation state: in a salt it's usually smaller, and in an alloy it also counts how the atoms share the space.", "Our own script averages the atoms' charges, and gives any maximum of the density on a bond between two like atoms of a non-metal or metalloid to those atoms.", "Electrons between the atoms, as in an electride, count as an atom's unless the density has a maximum there."], "values": {"mean_charges_e": {"Y": 1.69, "Cu": -0.3, "Zn": -0.02}, "charges_of_unlike_sites_e": {"Zn1": -0.01, "Zn2": 0.04, "Zn3": -0.09, "Zn4": -0.08, "Zn5": 0.02}, "mean_basin_volumes_Å3": {"Y": 15.1, "Cu": 13.5, "Zn": 14.3}}, "structure": {"cell": {"a": 4.885, "b": 8.679, "c": 8.62}, "sites": [["Y", "2a", 0, 0, 0], ["Cu", "2b", 0, 0.5, 0.2844], ["Cu", "8e", 0.2494, 0.2498, 0.7584], ["Zn", "2a", 0, 0, 0.3529], ["Zn", "2a", 0, 0, 0.6553], ["Zn", "2b", 0, 0.5, 0.7278], ["Zn", "4d", 0, 0.285, 0.506], ["Zn", "4d", 0, 0.3508, 0.0123]], "relaxed_in": "r²SCAN", "starting_structure": "a calculated one from the Alexandria database"}, "ground_state": {"method": "r²SCAN", "program": "our DFT code", "energy_above_hull_meV_per_atom": 20, "magnetic_order": "none"}, "run_times": {"this_property": ["Our DFT code, r²SCAN single point with Bader charges (13 atoms, 500 k-points): 29 s on 16 vCPUs (AMD EPYC)."]}}